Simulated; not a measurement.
{"formula": "Ca2CdCl6", "space_group": "C2/m", "property": "spin–orbit splittings at the band edges", "method": {"name": "r²SCAN with spin–orbit coupling", "program": "dft", "known_error": "In our tests on 11 semiconductors with no atom heavier than tellurium, r²SCAN's split-off energies were typically 5% under the measured ones (in Carrier and Wei, arXiv:cond-mat/0403409), while its gaps are usually too narrow, and its spin splittings have had only one test against measurement (Sakano et al., arXiv:1205.3005)."}, "notes": ["The bands, and so the gap, were made self-consistent with spin–orbit coupling, with no atom moved.", "The crystal has an inversion, which with time reversal keeps every level twofold, so no band's spins are split.", "The remaining notes are on the crystal's structure and ground state.", "The gap of a halide in r²SCAN+rVV10 is typically 25 to 35% too narrow, by our tests."], "caution": "The crystal's structure or ground state is in some doubt; see the notes after the results.", "values": {"r²SCAN_gap_without_the_coupling_eV": 4.59, "r²SCAN_gap_with_the_coupling_eV": 4.59, "valence_top_at": "Γ", "conduction_bottom_at": "Γ", "valence_spin_splitting_meV": 0, "valence_spin_splitting_coefficient_α_eV_Å": 0, "conduction_spin_splitting_meV": 0, "conduction_spin_splitting_coefficient_α_eV_Å": 0}, "structure": {"cell": {"a": 13.457, "b": 3.993, "c": 9.038, "beta": 99.56}, "sites": [["Ca", "4i", 0.3338, 0, 0.6725], ["Cd", "2a", 0, 0, 0], ["Cl", "4i", 0.0259, 0, 0.2951], ["Cl", "4i", 0.3054, 0, 0.3653], ["Cl", "4i", 0.3668, 0, 0.98]], "relaxed_in": "r²SCAN+rVV10", "starting_structure": "a calculated one from the Alexandria database"}, "ground_state": {"method": "r²SCAN+rVV10", "program": "dft", "energy_above_hull_meV_per_atom": 31, "magnetic_order": "none"}, "notes_on_the_results": {"notes": ["Without the coupling, neither edge is a threefold level that lies clear of the other bands, so no split-off energy is given.", "The remaining notes are on the crystal's structure and ground state.", "Started from a learned potential's guess instead, DFT relaxes the crystal into another form, with space group C2/m and 26.42 Å³ per atom, which is 4 meV per atom lower."]}, "run_times": {"this_property": ["r²SCAN single point, 2 runs (9 atoms): 5 s (48 k-points) and 9 s (180 k-points) on 4 vCPUs (AMD EPYC).", "r²SCAN single point with band energies (9 atoms, 48 k-points, bands at 98 k-points): 8 s on 16 vCPUs (Intel Xeon).", "r²SCAN single point with band energies (9 atoms, 48 k-points, bands at 14 k-points): 5 s on 4 vCPUs (AMD EPYC).", "r²SCAN+SOC single point with band energies (9 atoms, 48 k-points, with a search for the band edges over many further k-points): 20 s on 16 vCPUs (Intel Xeon).", "Together these used 8.7 vCPU-minutes."]}}